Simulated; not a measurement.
{"formula": "CaBe2P2", "space_group": "P-3m1", "property": "electronic permittivity and Born charges", "method": {"name": "HSE06 perturbation theory, with the ions held, on the structure from r²SCAN", "program": "dft", "known_error": "In our tests of HSE06 on 19 crystals without moments, the electronic permittivity was typically 2% from the measured one, and at worst 35% too low."}, "notes": ["The indices and the reflectance, at normal incidence, hold well below the gap and above the vibrations, and the polarisability is by Clausius and Mossotti's relation. A single permittivity is a mean over directions, and the single index and the reflectance follow from the mean electronic permittivity. The principal indices are listed lowest first, and the birefringence is their spread.", "Tensors have x along a and y in the plane of a and b, and a Born tensor is that of the atom at its site's listed position, with a row for each direction of the field.", "The structure's stability wasn't tested in HSE06."], "caution": "Some of these results are doubtful; see the notes after them.", "structure": {"cell": {"a": 3.742, "c": 6.604}, "sites": [["Ca", "1a", 0, 0, 0], ["Be", "2d", "1/3", "2/3", 0.3777], ["P", "2d", "1/3", "2/3", 0.7158]], "relaxed_in": "r²SCAN", "starting_structure": "a calculated one from the Materials Project"}, "values": {"electronic_permittivity": 8.21, "refractive_index": 2.87, "principal_refractive_indices": [2.839, 2.839, 2.919], "birefringence": 0.079, "reflectance_below_the_gap": 0.233, "electronic_polarisability_Å3_per_formula_unit": 13.5, "electronic_permittivity_tensor": [[8.06, 0, 0], [0, 8.06, 0], [0, 0, 8.52]], "born_charges_e": [{"site": "Ca", "mean": 2.52, "tensor": [[2.1, 0, 0], [0, 2.1, 0], [0, 0, 3.35]]}, {"site": "Be", "mean": 1.44, "tensor": [[1.5, 0, 0], [0, 1.5, 0], [0, 0, 1.33]]}, {"site": "P", "mean": -2.7, "tensor": [[-2.55, 0, 0], [0, -2.55, 0], [0, 0, -3.0]]}]}, "ground_state": {"method": "r²SCAN", "program": "dft", "energy_above_hull_meV_per_atom": 0, "magnetic_order": "none"}, "notes_on_the_results": {"notes": ["Where the gap without exact exchange is narrow or closed, as it is here, HSE06's electronic permittivity can be far off.", "The remaining notes are on the crystal's structure and ground state.", "At its size, the gap in r²SCAN is typically 20 to 40% too narrow, by our tests, and can be under half the real one."]}, "run_times": {"this_property": ["HSE06 single point (5 atoms, 75 k-points): 4 s on 16 vCPUs (Intel Xeon).", "HSE06 DFPT permittivity and Born charges with their ground state (5 atoms, 75 k-points, 600-point k-mesh for the field's response in a reduced basis, 1,568-point k-mesh for the sum of the electric susceptibility, 32-point k-mesh for the exact exchange in that response): 1.7 min on 16 vCPUs (AMD EPYC).", "Together these used 28 vCPU-minutes."]}}